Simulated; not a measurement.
{"formula": "LuNiSn4", "space_group": "Cmmm", "property": "Mössbauer parameters", "of": {"nucleus": "119Sn"}, "method": {"name": "r²SCAN", "program": "dft", "known_error": "In our tests its isomer shifts missed 27 measured ones by 0.12 mm/s on average, and its splittings were typically a quarter off, and too large for tin(II)."}, "notes": ["The parameters are for atoms at rest. Velocities are for the γ ray of 23.87 keV. The splitting has the sign of eQVzz, for the excited level's tabulated quadrupole moment Q of −132 mb (Stone, IAEA, INDC(NDS)-0833, 2021). A site's number counts its element's sites in the structure's order.", "The isomer shift is against CaSnO₃ or SnO₂, from the density at the nucleus by a straight line that is fitted to the measured shifts of 27 sites. How well it ranks similar crystals hasn't been tested.", "Spin–orbit coupling is left out, which can move the gradients at and beside Lu and Sn. In our tests it moved some heavy elements' by next to nothing, and Bi's in Bi₂Se₃ by over half.", "Where the asymmetry is near 1, the signs and Vzz's axis say little.", "The remaining notes are on the crystal's structure and ground state.", "r²SCAN puts grey tin, the reference for Sn, about 0.1 eV per atom too far below white tin, the metal (against the real difference in Mehl et al., arXiv:2010.07168). So a metal's formation energy can be about 0.1 eV too high for each Sn atom, as our fit to measured intermetallics also finds, with a wide scatter. That changes its energy above the hull only where elemental Sn is a competing phase."], "structure": {"cell": {"a": 4.363, "b": 28.274, "c": 4.398}, "sites": [["Lu", "4i", 0, 0.3073, 0], ["Ni", "4j", 0, 0.0524, 0.5], ["Sn", "2a", 0, 0, 0], ["Sn", "2c", 0.5, 0, 0.5], ["Sn", "4i", 0, 0.1094, 0], ["Sn", "4j", 0, 0.2145, 0.5], ["Sn", "4j", 0, 0.3902, 0.5]], "relaxed_in": "r²SCAN", "starting_structure": "a calculated one from the Materials Project"}, "values": {"sites": {"Sn1": {"isomer_shift_mm_per_s": 1.9, "quadrupole_splitting_mm_per_s": -1.06, "Vzz_1e21_V_per_m2": 12.0, "asymmetry": 0.64, "Vzz_axis": "along a"}, "Sn2": {"isomer_shift_mm_per_s": 1.91, "quadrupole_splitting_mm_per_s": -1.14, "Vzz_1e21_V_per_m2": 12.7, "asymmetry": 0.71, "Vzz_axis": "along c"}, "Sn3": {"isomer_shift_mm_per_s": 2.13, "quadrupole_splitting_mm_per_s": 0.29, "Vzz_1e21_V_per_m2": -3.34, "asymmetry": 0.54, "Vzz_axis": "along b"}, "Sn4": {"isomer_shift_mm_per_s": 2.14, "quadrupole_splitting_mm_per_s": -1.6, "Vzz_1e21_V_per_m2": 17.2, "asymmetry": 0.89, "Vzz_axis": "along b"}, "Sn5": {"isomer_shift_mm_per_s": 2.13, "quadrupole_splitting_mm_per_s": 0.36, "Vzz_1e21_V_per_m2": -4.34, "asymmetry": 0.05, "Vzz_axis": "along b"}}, "mean_isomer_shift_mm_per_s": 2.07}, "ground_state": {"method": "r²SCAN", "program": "dft", "energy_above_hull_meV_per_atom": 68, "magnetic_order": "none"}, "notes_on_the_results": {"notes": ["By Löwdin's projections, Sn1's valence shell holds 1.43 s and 2.74 p electrons, of which the p orbital along the axis of Vzz holds 0.84 electrons, and the two across it 0.95 each on average; Sn2's valence shell holds 1.44 s and 2.74 p electrons, of which the p orbital along the axis of Vzz holds 0.83 electrons, and the two across it 0.95 each on average; Sn4's valence shell holds 1.39 s and 2.79 p electrons, of which the p orbital along the axis of Vzz holds 0.78 electrons, and the two across it 1.00 each on average. These counts move charge from anions to cations, so they compare only between sites with like neighbours, and to about 0.03 electron. In our tests such counts followed large changes of a gradient, but not always those of about 10%. In a few test crystals an s electron was worth about +3.6 mm/s of shift, and a p electron −0.4."]}, "run_times": {"this_property": ["r²SCAN single point with electric field gradients, 2 runs (12 atoms): 22 s (495 k-points) and 32 s (720 k-points) on 16 vCPUs (AMD EPYC).", "r²SCAN single point (12 atoms, 495 k-points): 26 s on 16 vCPUs (AMD EPYC).", "Together these used 21 vCPU-minutes."]}}